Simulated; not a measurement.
{"formula": "Na2S", "space_group": "Fm-3m", "property": "the cohesive energy", "method": {"name": "diffusion Monte Carlo on cohesion, starting from the crystal as relaxed in r²SCAN", "program": "QMCPACK 4.4.0; Quantum ESPRESSO 7.5", "as_run": ["QMCPACK calculated the energy by diffusion Monte Carlo, with the nodes of LDA's orbitals, for the structure that r²SCAN relaxed, and moved no atom."], "by_quantity": ["cohesive energy: diffusion Monte Carlo"], "in_general": "Fixed-node diffusion Monte Carlo on LDA's orbitals with ccECP pseudopotentials, extrapolated from two supercells and two time steps, without vibrations or spin–orbit coupling. In our tests this set-up missed twelve simple crystals' measurements without zero-point energy (Goldzak et al., 2022) by 0.05 eV per atom on average and 0.12 at most. r²SCAN's average was 0.06. This set-up missed some compounds of Ti or later groups' metals by up to 0.8. Quantum ESPRESSO gives the crystal's orbitals and size corrections, and QMCPACK its energy. The free atoms are QMCPACK's on PySCF's orbitals, or PySCF's alone for H, Li, Be, Na and Mg. Our own scripts extrapolate the energies.", "caveats": ["The error is that of the walks' statistics and of the extrapolation from two supercells to an endless crystal, with an allowance for the fixed nodes and the pseudopotentials. That allowance, 0.06 eV per atom, mostly cancels between two forms of one formula. But a run scatters by about 0.02, or about its statistical error where that is larger, and such scatter doesn't cancel."]}, "notes": ["QMCPACK calculated the energy by diffusion Monte Carlo, with the nodes of LDA's orbitals, for the structure that r²SCAN relaxed, and moved no atom.", "The error is that of the walks' statistics and of the extrapolation from two supercells to an endless crystal, with an allowance for the fixed nodes and the pseudopotentials. That allowance, 0.06 eV per atom, mostly cancels between two forms of one formula. But a run scatters by about 0.02, or about its statistical error where that is larger, and such scatter doesn't cancel. The statistical error is a chosen aim, which longer walks would lower."], "structure": {"cell": {"a": 6.511}, "sites": [["Na", "8c", 0.25, 0.25, 0.25], ["S", "4a", 0, 0, 0]], "relaxed_in": "r²SCAN", "starting_structure": "a measured one from the Crystallography Open Database"}, "values": {"cohesive_energy_by_diffusion_Monte_Carlo_in_eV_per_atom": 3.0, "correction_by_diffusion_Monte_Carlo_to_the_cohesive_energy_in_eV_per_atom": 0.02}, "notes_on_the_results": {"notes": ["Cohesive energy by diffusion Monte Carlo: 3.00 ± 0.07 eV per atom, from free atoms with the same pseudopotentials, without zero-point motion.", "r²SCAN itself gives 2.98 eV per atom, so the correction by diffusion Monte Carlo is 0.02 ± 0.07.", "The walks were in supercells of 24 and 90 atoms at a time step of 0.025 Ha⁻¹, and in the smaller at 0.05 too. Their cohesive energies were first corrected in LDA, by +0.001 and −0.002 eV per atom for their k-points, and by −0.157 and −0.042 for their size, after Kwee, Zhang and Krakauer (2008). The extrapolation to an endless crystal then changes the larger's by +0.008, and that to no time step by −0.009. The walks' statistics alone give an error of 0.012."], "on_the_method": {"uncertainty_of_the_calculation": {"cohesive energy": "0.07 eV per atom"}}}, "run_times": {"this_calculation": ["Quantum ESPRESSO, LDA ground states without and with the KZK finite-size correction (3 atoms, 6×6×6 k-mesh, 110 Ry cutoff): 8 s on 16 vCPUs (AMD EPYC)."]}}